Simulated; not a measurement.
{"step": "O–H → H on another O, sought towards the channel's middle, in a cell of charge +1", "site": "one of the stack's own O atoms", "place": "1.0 Å into the β-Ga₂O₃ from interface 1, β-Ga₂O₃(-201) under amorphous SiO₂", "stack": "amorphous SiO₂ on β-Ga₂O₃(-201)", "series": ["a proton's hop in amorphous SiO₂, towards the channel's middle, in a stack of amorphous SiO₂ on β-Ga₂O₃(-201), by its depth at interface 1, β-Ga₂O₃(-201) under amorphous SiO₂"], "model": "The clean cell has 249 atoms and is 10.6 × 10.6 Å in the plane. It repeats 14 Å of β-Ga₂O₃ and 13 Å of amorphous SiO₂, with no vacuum. The periodic stack has 14 Å of β-Ga₂O₃(-201), at its own lattice, and 13 Å of amorphous SiO₂, with two abrupt interfaces and no hydrogen. The glass was melted and quenched between the crystal's faces, with springs to keep the crystal whole, on the learned potential NEP89, and then annealed on the learned potential PET-MAD, while a restraint kept the layers from polarising along the normal. This one was chosen from 8 that r²SCAN relaxed, by their energies, gaps, built-in fields and odd coordinations. r²SCAN aged it by keeping whichever of 210 local disturbances lowered it, and relaxed its atoms and its period. In r²SCAN its highest filled orbital is a tail state, mostly on one O atom. It is one model of many possible local structures. In HSE06 the clean stack has filled states on O up to 0.4 eV over the crystal's valence edge, which can take a hole from a defect.", "method": "Plane-wave PAW DFT in our DFT code, with waves that fade out about a cutoff of 510 eV and end at 561, the one k-point (¼, ¼, ¼) and 0.01 eV of Gaussian smearing. A model of springs sketched routes for this step, with its possible partners and the sides from which they meet. A learned potential followed those, and proposed 2 routes. The meta-GGA r²SCAN took a single point at each one's top, and relaxed the ends of each, with all atoms free in a fixed lattice. It ran a climbing-image nudged elastic band of five inner images on 1 of them. The screened hybrid HSE06 then relaxed that route's ends and band again. The values in the double range-separated hybrid HISS are single points on HSE06's structures. A charge's periodic images are removed by this study's own solution of Komsa and Pasquarello's model for layered dielectrics. A band edge is the bulk's in the same functional, lined up by the potential in its layer. Every functional's start, top and end were solved with a search for lower electronic states. This is one step at one site of one model, and another mechanism can be lower. The energies have no vibrations, tunnelling or temperature.", "known_errors": "Against 10 measured activation energies of H₂'s reaction with dangling bonds and of the H's loss, with zero-point terms, HSE06 was 0.35 eV off on average (16% of their size). That missed our marks, but beat predicting no change between like cases. The others' mean misses were: HISS 0.36 eV (17%), r²SCAN 0.39 eV (18%). At the Si and Ge of a channel, its barriers counted from H₂ in the gas were on average 0.33 eV too low (21%), and its energies to free an H atom 0.48 eV too high (18%). Some of the measured barriers count from H₂ dissolved in the oxide, which could move that first error by 0.1 eV (6%) either way. Those are all in Si, SiGe, SiC or SiO₂, and no other material's, passivant's or step's energy was checked. In 162 cases drawn at random, a wider search from another seed found a top over 0.1 eV lower in r²SCAN for 11, by up to 1.05 eV (65% of its barrier). In 124 cases, VASP's r²SCAN barrier on the same structures differed by 0.01 eV on average (0.9%).", "notes": ["The two paths differ in whether Ga47–O102 changes, so some of the functionals' spread may come from that."], "conventions": "The reaction energy is the end's less the start's. Each is this route's own local minimum, with the reactants or the products side by side, and their lowest form can lie well under it. Atoms keep their numbers in the clean stack, but for added ones and the site's own H, which follow those, and z runs across the layers. Each near atom is given in one periodic image, so a bond may cross the cell's edge. An IAO charge is an atom's charge in our DFT code's intrinsic atomic orbitals. This thin cell's gap is wider than the bulk's, so it can hold a carrier on atoms that it would leave in a thick layer.", "bonds_in_HSE06": {"broken": ["Ga47–O102", "Ga56–O102", "O124–H250"], "formed": ["Ga46–O124", "Ga47–O124", "Ga56–O245", "O102–H250"]}, "barrier_eV": {"HSE06": 1.89, "HISS": 1.96, "r²SCAN": 1.85}, "reverse_barrier_eV": {"HSE06": 1.85, "HISS": 1.93, "r²SCAN": 1.88}, "reaction_energy_eV": {"HSE06": 0.04, "HISS": 0.03, "r²SCAN": -0.03}, "agreement_of_the_functionals": {"spread_of_the_barrier": "0.11 eV, or 6% of HSE06's barrier", "all_give_the_reaction_energy_one_sign": false}, "paths": {"HSE06": {"distance_along_it_angstrom": [0.0, 1.03, 1.97, 3.03, 4.11, 5.52, 6.62], "uncorrected_energy_eV": [0.0, 0.26, 0.59, 1.34, 1.91, 0.71, 0.11], "lengths_angstrom": {"Ga46–O124": [2.95, 2.71, 2.59, 2.62, 2.39, 2.15, 2.22], "Ga47–O102": [2.01, 2.0, 2.05, 1.94, 2.04, 2.19, 2.35], "Ga47–O124": [2.55, 2.75, 2.74, 2.67, 2.61, 2.48, 2.12], "Ga56–O102": [2.05, 2.05, 2.02, 1.94, 2.02, 2.4, 3.05], "Ga56–O245": [3.0, 2.98, 2.98, 2.88, 2.78, 2.52, 2.07], "O102–H250": [3.5, 3.02, 2.45, 1.65, 1.0, 0.97, 0.97], "O124–H250": [0.99, 0.98, 0.96, 0.98, 1.59, 2.62, 3.0]}}, "r²SCAN": {"distance_along_it_angstrom": [0.0, 1.16, 2.41, 3.52, 4.47, 5.44, 6.2], "uncorrected_energy_eV": [0.0, 0.3, 1.06, 1.87, 1.2, 0.22, 0.04], "lengths_angstrom": {"Ga46–O124": [2.91, 2.62, 2.63, 2.39, 2.24, 2.15, 2.19], "Ga47–O124": [2.55, 2.76, 2.69, 2.6, 2.54, 2.36, 2.14], "Ga56–O102": [2.07, 2.06, 2.0, 2.05, 2.14, 2.79, 3.05], "Ga56–O245": [2.96, 2.94, 2.85, 2.71, 2.67, 2.17, 2.07], "O102–H250": [3.5, 2.9, 1.93, 1.02, 0.97, 0.97, 0.97], "O124–H250": [0.99, 0.98, 0.96, 1.54, 2.21, 2.8, 3.04]}}}, "hydrogen's_vibrations_in_r²SCAN": {"moving_atoms_with_all_others_held": ["H250"], "harmonic_modes_per_cm": {"start": [547, 1264, 3217], "top": [743, 1614, 2550], "end": [710, 811, 3572]}, "note": "The top's unstable mode needs atoms that are held here, so it isn't among these, and the top's zero-point term keeps a mode too many.", "zero_point_energy_to_add_eV": {"barrier": {"H": -0.007, "D": -0.005}, "reverse_barrier": {"H": -0.012, "D": -0.008}, "reaction_energy": {"H": 0.004, "D": 0.003}}}, "rates": {"about": "Estimates as (kT/h) exp(−barrier/kT), with any zero-point term above, and with no entropy or tunnelling. They are for atoms that already lie as at that end, so the supply of a reactant isn't in them. A barrier under 0.15 eV has none, nor has a path with no top between its ends, or an end that is held or that lies over a dip. The isotope ratio is from the harmonic partition functions of the modes above. An error of 0.1 eV is a factor of 18 at 125 °C, and of 6 at 400 °C.", "forward at 125 °C": {"log10_per_second": {"HSE06": -10.9, "HISS": -11.8, "r²SCAN": -10.4}, "spread_in_decades": 1.4, "rate_over_that_with_D_for_every_moving_H": 1.1}, "forward at 400 °C": {"log10_per_second": {"HSE06": -1.0, "HISS": -1.5, "r²SCAN": -0.7}, "spread_in_decades": 0.8, "rate_over_that_with_D_for_every_moving_H": 1.1}, "reverse at 125 °C": {"log10_per_second": {"HSE06": -10.3, "HISS": -11.4, "r²SCAN": -10.7}, "spread_in_decades": 1.1, "rate_over_that_with_D_for_every_moving_H": 1.2}, "reverse at 400 °C": {"log10_per_second": {"HSE06": -0.6, "HISS": -1.2, "r²SCAN": -0.8}, "spread_in_decades": 0.6, "rate_over_that_with_D_for_every_moving_H": 1.2}}, "electrons_in_HSE06": {"gap of β-Ga₂O₃, eV": 4.19, "start": {"iao_charges": {"H250": 0.4, "O102": -0.73, "O124": -0.78}}, "top": {"iao_charges": {"H250": 0.35, "O102": -0.71, "O124": -0.85}}, "end": {"iao_charges": {"H250": 0.39, "O102": -0.67, "O124": -0.81}}}, "ends_in_HSE06": {"start": [{"atom": "H250", "bonds_angstrom": {"O124": 0.985}}, {"atom": "O102", "bonds_angstrom": {"Ga41": 1.978, "Ga47": 2.015, "Ga46": 2.025, "Ga56": 2.053}, "bond_angles_degrees": [91.1, 92.7, 96.9, 117.6, 118.9, 122.3]}, {"atom": "O124", "bonds_angstrom": {"H250": 0.985, "Si165": 1.673}, "bond_angles_degrees": [105.3]}], "end": [{"atom": "H250", "bonds_angstrom": {"O102": 0.966}}, {"atom": "O102", "bonds_angstrom": {"H250": 0.966, "Ga41": 1.958, "Ga46": 2.058}, "bond_angles_degrees": [103.4, 108.1, 128.2]}, {"atom": "O124", "bonds_angstrom": {"Si165": 1.67, "Ga47": 2.125, "Ga46": 2.216}, "bond_angles_degrees": [100.9, 120.0, 126.8]}]}, "near_atoms_in_HSE06_angstrom": {"start": {"H250": [-1.85, 0.08, 1.52], "O102": [0.67, -0.66, -0.81], "O124": [-1.01, 0.58, 1.52], "Ga46": [1.28, 1.19, -0.23], "Ga47": [-1.19, -1.23, -0.27], "Ga56": [1.47, -1.55, 0.85], "O116": [-1.95, 0.3, -1.23], "O142": [2.01, 0.17, 1.23], "O113": [0.07, 2.22, -1.28], "O144": [-0.17, -2.23, 1.22], "Ga53": [-1.99, 2.01, -0.32], "Si165": [-0.68, 0.89, 3.13], "O125": [-2.81, -1.33, 0.68], "O227": [0.04, -0.44, 3.67], "Ga41": [1.73, -1.64, -2.15], "Ga38": [-2.02, 0.12, -3.12], "O94": [3.35, -1.17, -1.44], "Ga37": [0.16, 2.19, -3.18], "O97": [1.17, -3.28, -1.6], "O137": [-3.46, 1.45, 0.8], "O235": [0.17, 2.26, 3.19], "O79": [-0.84, -1.09, -3.87], "Ga54": [-4.13, -0.17, -0.05], "O75": [1.34, 0.98, -3.88], "O189": [-2.14, 1.01, 3.82], "O245": [1.58, -2.63, 3.65]}, "top, those over 0.1 Å from the start": {"H250": [0.0, 0.0, 0.0], "O102": [0.47, -0.66, -0.58], "O124": [-0.68, 0.82, 1.18], "Ga46": [1.33, 1.4, 0.02], "Ga47": [-1.38, -1.36, -0.08], "Ga56": [1.43, -1.56, 0.95], "O116": [-2.05, 0.19, -1.16], "O144": [-0.22, -2.26, 1.33], "Ga53": [-1.89, 1.9, -0.16], "Si165": [-0.65, 0.95, 2.84], "O125": [-2.98, -1.48, 0.77], "O227": [0.02, -0.4, 3.47], "Ga41": [1.97, -1.9, -2.28], "Ga38": [-2.03, 0.04, -3.04], "O94": [3.28, -1.12, -1.39], "O189": [-2.14, 1.05, 3.5], "O245": [1.63, -2.52, 3.55]}, "end, those over 0.1 Å from the start": {"H250": [-0.05, -0.21, -1.7], "O102": [0.65, -0.53, -1.11], "O124": [-0.64, 0.61, 1.13], "Ga46": [1.16, 1.16, -0.04], "Ga47": [-1.26, -1.15, 0.1], "Ga56": [1.61, -1.76, 1.51], "O142": [2.04, 0.01, 1.27], "O144": [-0.13, -2.26, 1.32], "Ga53": [-1.92, 1.95, -0.29], "Si165": [-0.68, 0.87, 2.78], "O125": [-2.94, -1.4, 0.81], "O227": [-0.01, -0.44, 3.48], "Ga41": [1.82, -1.72, -2.12], "O235": [0.13, 2.24, 3.1], "O189": [-2.16, 0.98, 3.43], "O245": [1.69, -2.42, 3.47]}}, "run_times": ["r²SCAN relaxation in our DFT code (249 atoms): 51 s on 16 vCPUs (AMD EPYC).", "r²SCAN single point with a search for lower states in our DFT code, 4 runs (249 to 250 atoms): 101 to 350 s each on 16 vCPUs (AMD EPYC, Intel Xeon).", "sketches of the reaction's routes from a model of springs: 3 s on 2 vCPUs (Intel Xeon).", "searches for saddles and their ends with a learned potential, and not DFT (250 atoms): 25 s on one shared H100.", "r²SCAN single point in our DFT code, 2 runs (250 atoms): 54 to 111 s each on 16 vCPUs (AMD EPYC, Intel Xeon Platinum 8488C).", "r²SCAN relaxation of a reaction's end in our DFT code, 4 runs (250 atoms): 127 to 191 s each on 16 vCPUs (AMD EPYC, AMD EPYC 9755, Intel Xeon).", "r²SCAN elastic band in our DFT code (250 atoms): 1,216 s on 16 vCPUs (Intel Xeon).", "HSE06 relaxation in our DFT code (249 atoms): 293 s on 16 vCPUs (AMD EPYC).", "HSE06 single point with a search for lower states in our DFT code (249 atoms): 37 s on one H200.", "HSE06 relaxation of a reaction's end in our DFT code, 2 runs (250 atoms): 548 to 555 s each on 16 vCPUs (AMD EPYC 9755, Intel Xeon 6975P-C).", "HSE06 elastic band in our DFT code (250 atoms): 2,488 s on 32 vCPUs (AMD EPYC).", "HSE06 single point with a search for lower states in our DFT code, 3 runs (250 atoms): 673 to 745 s each on 32 vCPUs (AMD EPYC).", "HISS single point with a search for lower states in our DFT code, 3 runs (250 atoms): 825 to 953 s each on 32 vCPUs (AMD EPYC).", "HISS single point with a search for lower states in our DFT code (249 atoms): 61 s on one H100.", "r²SCAN displacements of hydrogen in our DFT code, 3 runs (250 atoms): 175 to 350 s each on 16 vCPUs (AMD EPYC, AMD EPYC 9755, Intel Xeon Platinum 8488C)."]}